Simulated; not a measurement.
{"formula": "NaRuMo2O8", "space_group": "C2/m", "property": "Mössbauer parameters", "of": {"nucleus": "99Ru"}, "method": {"name": "r²SCAN", "program": "dft", "known_error": "In our tests its isomer shifts missed 11 measured ones by 0.06 mm/s on average, of a range of 1.9."}, "notes": ["The parameters are for atoms at rest. Velocities are for the γ ray of 89.4 keV. They are calculated without the U, on the structure and in the magnetic order that r²SCAN+U gave. The coupling is eQVzz, for the excited level's tabulated quadrupole moment Q of +231 mb (Stone, IAEA, INDC(NDS)-0833, 2021).", "The hyperfine field rests on the calculated magnetic order, leaves out its orbital and dipolar parts, which can be as large, and isn't given as a value. In our tests on two oxides, with parallel spins, it was 0.9 and 2.9 times the measured one.", "The isomer shift is against Ru metal, from the density at the nucleus by a straight line that is fitted to the measured shifts of 11 sites. Four of those are complex ions, which we calculated in salts of our own choice. We haven't compared this nucleus's calculated couplings with measured ones.", "The gradients are those of the magnetic state, whose order, uneven filling of the orbitals or slight distortion can give a site a gradient or an asymmetry that the structure's symmetry forbids.", "The gradient at Ru depends on how its open d shell is filled, which spin–orbit coupling, left out here, can change. In our tests on four salts of Fe with nearly degenerate d orbitals, the splittings were mostly 1.6 to 3 times too large.", "The remaining notes are on the crystal's structure and ground state.", "r²SCAN+U can choose the wrong magnetic order, or give one to a crystal that really has none."], "caution": "The crystal's structure or ground state is in some doubt; see the notes after the results.", "structure": {"cell": {"a": 9.001, "b": 5.767, "c": 6.752, "beta": 91.94}, "sites": [["Na", "2a", 0, 0, 0], ["Ru", "2c", 0, 0, 0.5], ["Mo", "4i", 0.3524, 0, 0.2667], ["O", "4i", 0.2184, 0, 0.4499], ["O", "4i", 0.267, 0, 0.0362], ["O", "8j", 0.0302, 0.2433, 0.7099]], "relaxed_in": "r²SCAN+U (U = 2.7 eV on Mo)", "starting_structure": "a calculated one from the Open Quantum Materials Database"}, "values": {"sites": {"Ru": {"isomer_shift_mm_per_s": -0.53, "quadrupole_coupling_mm_per_s": -1.47, "Vzz_1e21_V_per_m2": -19.0, "asymmetry": 0.01, "Vzz_axis": "at 13° to its shortest bond (to O)", "contact_hyperfine_field_T": null}}}, "ground_state": {"method": "r²SCAN+U", "program": "dft", "energy_above_hull_meV_per_atom": 59, "magnetic_order": "ferromagnetic", "kind_of_order_is_decided_in_this_method": false}, "notes_on_the_results": {"notes": ["At Ru the calculation gives a contact hyperfine field of −20.9 T, counted as positive along the crystal's net spin moment.", "By Löwdin's projections, Ru's d orbitals hold 6.35 electrons, and dxy + dx²−y² − (dxz + dyz)/2 − dz² is −0.58, with z along the axis of Vzz. These counts move charge from anions to cations, so they compare only between sites with like neighbours, and to about 0.03 electron. A positive imbalance makes Vzz more positive, but uneven p orbitals, which aren't counted, often outweigh it.", "The remaining notes are on the crystal's structure and ground state.", "The crystal's relaxation moved far from the starting structure.", "The crystal's relaxation began in space group P-3m1 with 12 atoms in the primitive cell, and didn't keep that symmetry.", "The magnetic order is undecided, since the lowest states are too close to rank with confidence.", "The crystal has moments on Ru, which has no U, and in our tests on such compounds the gap in r²SCAN+U was typically a third of HSE06's.", "The ground state leaves out spin–orbit coupling, which is strong on Ru, and can change or remove the moments, and with them the order and any gap."]}, "run_times": {"this_property": ["r²SCAN single point (12 atoms, 48 k-points, spin-polarised): 28 s on 4 vCPUs (Intel Xeon).", "r²SCAN single point (12 atoms, 240 k-points, spin-polarised): 15 s on 16 vCPUs (Intel Xeon).", "r²SCAN single point with electric field gradients (12 atoms, 240 k-points, spin-polarised): 26 s on 16 vCPUs (Intel Xeon).", "r²SCAN single point (12 atoms, 240 k-points, spin-polarised): 16 s on 16 vCPUs (Intel Xeon).", "Together these used 17 vCPU-minutes."]}}